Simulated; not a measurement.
{"series": "Crystals of M2Br10", "what_changes": "the metal M, or the crystal's form", "about": "These values are gathered from the members' own records, and the series may have further members that aren't given here. A pair of members is compared in the methods that have both. The methods disagree on it if two put it in opposite orders, each by more than any stated margin, and it's otherwise too close to tell if one is within that margin. Signs are counted likewise. A percentage is null where the mean size is within the margin. Agreement between methods doesn't show that they're right.", "quantities": [{"quantity": "the static energy of sublimation, in kJ/mol", "methods_and_checks": ["Plane-wave PAW DFT in VASP 6.6.1, at 520 eV, without spin–orbit coupling. rev-vdW-DF2 relaxed the crystal, with its cell and in its starting symmetry unless a mode at Γ proved clearly unstable, and the free molecule. r²SCAN-D4, r²SCAN+rVV10 and, in all but the dearest crystals, PBE0-D4 are single points on those structures. The compound is taken to stay this crystal and to evaporate whole: melting, other crystal forms, the loss of a ligand and decomposition weren't calculated, so a value doesn't show that it can be sublimed. In a check against measurements, rev-vdW-DF2 met our marks for enthalpies and temperatures, but missed our mark for changes between like compounds. They're mostly halides, carbonyls, cyclopentadienyls and β-diketonates, with no amide or alkoxide. Some vibrations, single points and gases' shapes were redone after its first scores. On 69 measured crystals the enthalpy's mean error was 13% in rev-vdW-DF2, 13% in r²SCAN-D4, 19% in r²SCAN+rVV10 and 11% in PBE0-D4, with biases of +8%, +3%, +17% and +3%. Part of that is the measurements', as two of one compound differ by 13% on average, in the 39 that have several. In rev-vdW-DF2 the change between 92 like pairs was off by 14 kJ/mol (81% of its mean size), with the right sign in 40 of the 53 changes of 10 kJ/mol or more. On 29, the kelvins at which a measured pressure is reached were off by 8%, 12%, 8% and 12%, in that order of methods, and the pressures by a mean 1.0, 1.6, 1.0 and 1.7 powers of ten. For the 16 metal-organics, hypothetical packings included, log10 of the calculated pressure over the measured one averaged +1.2, +1.9, +0.1 and +2.4, and 9 M(acac)3's entropies of sublimation were 12 to 20% too high, which r²SCAN+rVV10's high enthalpies offset. Hypothetical packings were off by 24% in 25 enthalpies and 15% in 6 temperatures, in rev-vdW-DF2. The worst temperature, ZrBr4's, was off by -44%."], "members": [{"member": "Nb2Br10 in P-1, COD 8102968", "note": "A second DFT program, our DFT code, repeated 44 early crystals' static energies on the same structures. It differed by a mean 1.5% in r²SCAN+rVV10, but was always lower in rev-vdW-DF2: by 4 to 7% for compounds with carbon, and by up to 18% for halides.", "rev-vdW-DF2": 155.8, "r²SCAN-D4": 120.1, "r²SCAN+rVV10": 148.9, "PBE0-D4": 146.9}, {"member": "Ta2Br10 in C2/m, COD 2228059", "note": "A second DFT program, our DFT code, repeated 44 early crystals' static energies on the same structures. It differed by a mean 1.5% in r²SCAN+rVV10, but was always lower in rev-vdW-DF2: by 4 to 7% for compounds with carbon, and by up to 18% for halides.", "rev-vdW-DF2": 151.9, "r²SCAN-D4": 114.7, "r²SCAN+rVV10": 144.5, "PBE0-D4": 144.7}], "agreement": {"margin": 2.0, "all methods": {"on_each_member's_sign": {"agree": 2, "disagree": 0}, "on_each_pair's_order": {"agree": 1, "disagree": 0}}, "r²SCAN-D4 against rev-vdW-DF2": {"on_each_member's_sign": {"agree": 2, "disagree": 0}, "on_each_pair's_order": {"agree": 1, "disagree": 0}, "mean_difference": -36.5, "mean_absolute_difference_as_percent_of_the_mean_size": 23.7, "mean_absolute_difference_in_changes_between_members_as_percent_of_their_mean_size": 38.5}, "r²SCAN+rVV10 against rev-vdW-DF2": {"on_each_member's_sign": {"agree": 2, "disagree": 0}, "on_each_pair's_order": {"agree": 1, "disagree": 0}, "mean_difference": -7.15, "mean_absolute_difference_as_percent_of_the_mean_size": 4.6, "mean_absolute_difference_in_changes_between_members_as_percent_of_their_mean_size": 12.8}, "PBE0-D4 against rev-vdW-DF2": {"on_each_member's_sign": {"agree": 2, "disagree": 0}, "on_each_pair's_order": {"agree": 1, "disagree": 0}, "mean_difference": -8.05, "mean_absolute_difference_as_percent_of_the_mean_size": 5.2, "mean_absolute_difference_in_changes_between_members_as_percent_of_their_mean_size": 43.6}}}, {"quantity": "the temperature at which the crystal's vapour pressure is 133 Pa, in K", "methods_and_checks": ["Plane-wave PAW DFT in VASP 6.6.1, at 520 eV, without spin–orbit coupling. rev-vdW-DF2 relaxed the crystal, with its cell and in its starting symmetry unless a mode at Γ proved clearly unstable, and the free molecule. r²SCAN-D4, r²SCAN+rVV10 and, in all but the dearest crystals, PBE0-D4 are single points on those structures. The compound is taken to stay this crystal and to evaporate whole: melting, other crystal forms, the loss of a ligand and decomposition weren't calculated, so a value doesn't show that it can be sublimed. Every method shares rev-vdW-DF2's harmonic vibrations. The crystal has no thermal expansion or disorder, which overstates the entropy of sublimation and the pressure. The gas is ideal, with one conformer and any mirror image. Above its melting point the real pressure is the liquid's, which is lower. In a check against measurements, rev-vdW-DF2 met our marks for enthalpies and temperatures, but missed our mark for changes between like compounds. They're mostly halides, carbonyls, cyclopentadienyls and β-diketonates, with no amide or alkoxide. Some vibrations, single points and gases' shapes were redone after its first scores. On 69 measured crystals the enthalpy's mean error was 13% in rev-vdW-DF2, 13% in r²SCAN-D4, 19% in r²SCAN+rVV10 and 11% in PBE0-D4, with biases of +8%, +3%, +17% and +3%. Part of that is the measurements', as two of one compound differ by 13% on average, in the 39 that have several. In rev-vdW-DF2 the change between 92 like pairs was off by 14 kJ/mol (81% of its mean size), with the right sign in 40 of the 53 changes of 10 kJ/mol or more. On 29, the kelvins at which a measured pressure is reached were off by 8%, 12%, 8% and 12%, in that order of methods, and the pressures by a mean 1.0, 1.6, 1.0 and 1.7 powers of ten. For the 16 metal-organics, hypothetical packings included, log10 of the calculated pressure over the measured one averaged +1.2, +1.9, +0.1 and +2.4, and 9 M(acac)3's entropies of sublimation were 12 to 20% too high, which r²SCAN+rVV10's high enthalpies offset. Hypothetical packings were off by 24% in 25 enthalpies and 15% in 6 temperatures, in rev-vdW-DF2. The worst temperature, ZrBr4's, was off by -44%."], "members": [{"member": "Nb2Br10 in P-1, COD 8102968", "note": "A second DFT program, our DFT code, repeated 44 early crystals' static energies on the same structures. It differed by a mean 1.5% in r²SCAN+rVV10, but was always lower in rev-vdW-DF2: by 4 to 7% for compounds with carbon, and by up to 18% for halides.", "rev-vdW-DF2": 404.0, "r²SCAN-D4": 312.0, "r²SCAN+rVV10": 390.0, "PBE0-D4": 380.0}, {"member": "Ta2Br10 in C2/m, COD 2228059", "note": "A second DFT program, our DFT code, repeated 44 early crystals' static energies on the same structures. It differed by a mean 1.5% in r²SCAN+rVV10, but was always lower in rev-vdW-DF2: by 4 to 7% for compounds with carbon, and by up to 18% for halides.", "rev-vdW-DF2": 405.0, "r²SCAN-D4": 307.0, "r²SCAN+rVV10": 388.0, "PBE0-D4": 384.0}], "agreement": {"margin": 5.0, "all methods": {"on_each_member's_sign": {"agree": 2, "disagree": 0}, "on_each_pair's_order": {"agree": 0, "disagree": 0, "too_close_to_tell": 1}}, "r²SCAN-D4 against rev-vdW-DF2": {"on_each_member's_sign": {"agree": 2, "disagree": 0}, "on_each_pair's_order": {"agree": 0, "disagree": 0, "too_close_to_tell": 1}, "mean_difference": -95.0, "mean_absolute_difference_as_percent_of_the_mean_size": 23.5, "mean_absolute_difference_in_changes_between_members_as_percent_of_their_mean_size": null}, "r²SCAN+rVV10 against rev-vdW-DF2": {"on_each_member's_sign": {"agree": 2, "disagree": 0}, "on_each_pair's_order": {"agree": 0, "disagree": 0, "too_close_to_tell": 1}, "mean_difference": -15.5, "mean_absolute_difference_as_percent_of_the_mean_size": 3.8, "mean_absolute_difference_in_changes_between_members_as_percent_of_their_mean_size": null}, "PBE0-D4 against rev-vdW-DF2": {"on_each_member's_sign": {"agree": 2, "disagree": 0}, "on_each_pair's_order": {"agree": 0, "disagree": 0, "too_close_to_tell": 1}, "mean_difference": -22.5, "mean_absolute_difference_as_percent_of_the_mean_size": 5.6, "mean_absolute_difference_in_changes_between_members_as_percent_of_their_mean_size": null}}}]}